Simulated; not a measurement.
{"material": "amorphous In₅₇Ga₃₃Al₁₀ oxide", "nominal_atomic_percent": {"Al": 4.0, "Ga": 13.2, "In": 22.8, "O": 60.0}, "how_its_cells_were_made": "The learned potential PET-MAD-S 1.6 cooled 6 melts of about 100 atoms (starting temperature 3100 to 3400 K) at 68 to 75 K/ps, with its pressure corrected to DFT's, to 45% of their starting temperature, and then to 300 K in a few ps. VASP, in r²SCAN+rVV10 without spin, then relaxed each glass's atoms and volume at 0 K. Springs kept the hot anions from pairing. So fast a quench leaves more disorder than a real glass has, and the composition may really crystallise or unmix.", "cell": "Number 6 of 6. One cell's values scatter about the glass's.", "atoms_in_the_cell": {"Al": 4, "Ga": 13, "In": 23, "O": 60}, "structure": {"method": "A learned potential's quench, last relaxed in r²SCAN+rVV10 by our DFT code.", "cubic_cell_side_angstrom": 10.77, "positions_angstrom": {"Al": [[8.45, 9.42, 2.26], [0.18, 2.76, 9.11], [8.51, 0.55, 9.83], [3.75, 7.59, 0.57]], "Ga": [[10.07, 9.34, 0.05], [6.35, 2.03, 2.1], [3.22, 1.48, 8.43], [10.08, 2.57, 6.08], [9.52, 6.65, 0.81], [8.1, 1.11, 4.6], [0.84, 4.46, 1.06], [0.96, 7.11, 9.74], [6.94, 6.63, 2.55], [3.51, 2.74, 0.63], [4.07, 3.65, 6.14], [3.96, 6.62, 5.09], [8.48, 3.24, 0.08]], "In": [[2.93, 9.3, 5.15], [0.97, 10.43, 8.41], [3.68, 8.61, 8.25], [4.2, 4.81, 2.57], [6.31, 6.29, 10.14], [9.46, 4.01, 2.9], [0.86, 7.31, 6.68], [10.6, 10.09, 4.92], [5.4, 0.82, 6.53], [9.21, 5.24, 8.13], [6.84, 4.0, 4.94], [1.5, 4.66, 4.81], [5.72, 10.66, 10.2], [0.77, 0.96, 1.57], [2.4, 1.48, 4.67], [3.83, 10.22, 1.97], [1.18, 7.26, 2.73], [8.31, 8.83, 7.85], [6.22, 6.35, 7.27], [2.83, 4.86, 8.97], [6.04, 3.1, 8.9], [8.87, 6.76, 5.24], [6.12, 9.11, 4.81]], "O": [[7.93, 6.86, 8.56], [7.71, 4.35, 9.54], [0.82, 10.27, 0.15], [7.18, 7.85, 6.06], [4.53, 9.13, 0.18], [8.54, 5.95, 3.38], [8.92, 10.57, 3.51], [8.82, 3.06, 4.72], [6.53, 2.05, 3.97], [7.29, 10.25, 8.94], [2.83, 6.0, 3.81], [7.65, 6.78, 0.85], [9.73, 10.22, 8.95], [0.48, 5.2, 2.98], [7.2, 1.79, 10.19], [9.84, 8.29, 1.91], [5.17, 1.18, 8.59], [7.02, 10.75, 5.63], [3.46, 3.41, 4.35], [5.76, 0.38, 1.5], [5.46, 7.71, 8.71], [5.17, 5.03, 8.81], [1.49, 10.46, 6.23], [7.98, 2.89, 1.82], [10.66, 5.74, 5.72], [9.49, 0.85, 5.95], [1.09, 3.97, 9.98], [1.43, 8.41, 8.43], [5.87, 2.99, 6.63], [3.05, 10.48, 8.91], [3.68, 2.95, 9.56], [9.73, 1.96, 10.13], [2.71, 4.28, 1.24], [9.95, 3.32, 7.74], [1.07, 8.29, 4.54], [9.6, 4.76, 0.75], [0.22, 2.85, 1.92], [0.84, 2.77, 5.16], [1.33, 1.7, 8.41], [0.77, 6.44, 0.76], [2.73, 8.33, 1.82], [7.13, 8.47, 3.0], [2.9, 6.83, 9.91], [2.85, 1.17, 1.21], [5.12, 3.21, 1.4], [1.1, 0.28, 3.49], [7.87, 5.2, 6.39], [9.92, 7.71, 10.04], [4.5, 8.08, 4.14], [5.05, 5.36, 5.82], [8.56, 10.29, 0.66], [9.78, 8.46, 6.32], [3.5, 1.81, 6.55], [4.97, 6.41, 1.12], [2.98, 7.44, 6.46], [2.65, 4.54, 6.91], [4.61, 9.63, 6.5], [6.03, 5.27, 3.41], [3.88, 0.05, 4.0], [0.43, 5.97, 8.37]]}}, "density": {"method": "The volume that VASP's r²SCAN+rVV10 gave after the learned potential's quench.", "known_error": "It was 4% from the measured density (root mean square) in 45 oxide glasses and dense films.", "g_per_cm3": 6.13}, "thermal_conductivity": {"method": "Calculated by the harmonic theory of Allen and Feldman, in r²SCAN+rVV10 without spin, by our plane-wave PAW DFT code. That relaxed the cell's atoms again at its volume, to 0.003 eV/Å, and found its force constants by perturbation theory, at 500 eV and Γ. They were interpolated to 4×4×4 wavevectors, with the long-ranged forces of the Born charges. A mode's diffusivity sums its couplings to the others by the heat flux, and we gave that sum's delta function a Gaussian's standard deviation of 1.1 meV, which is four spacings of the lower half of the modes. The modes have Bose–Einstein statistics, and the structure is frozen at every temperature. Anharmonicity, the long free paths of sound waves, any electrons' heat and a film's interfaces are left out.", "known_error": "It usually reads low, and it failed its check on films. For about 55 bulk oxide glasses at room temperature, it gave a median 0.8 of the measured value, and 0.65 to 1.1 for eight in ten. About a quarter of those were measured as diffusivities, which we multiplied by our own heat capacities. For 19 oxide and nitride films the median was 0.8 too, but that range was 0.5 to 1.6, and it predicted the changes between one laboratory's films no better than assuming none. In–Zn and In–Ga–Zn oxides read 0.45 to 0.75, and no oxide of Hf or Zr could be checked. Other temperatures are nearly unchecked, and the cold values can be much lower still, as Si₃N₄'s was at 100 K.", "at_300_k_w_per_m_k": 0.812, "along_x_y_and_z_at_300_k_w_per_m_k": [0.863, 0.856, 0.716], "by_temperature_w_per_m_k": {"100 K": 0.435, "150 K": 0.583, "200 K": 0.688, "250 K": 0.761, "300 K": 0.812, "400 K": 0.874, "500 K": 0.908, "600 K": 0.928}}, "dielectric_response": {"method": "Perturbation theory in r²SCAN+rVV10 by our DFT code, on a shifted 2×2×2 mesh, with the ions' part from the harmonic modes at Γ. One soft mode can dominate that part in a cell.", "known_error": "These weren't themselves checked against measurements. In 356 oxide cells both constants were a median 2% above those of a method in VASP, whose static constant erred by about 25% against measured oxides. That one was 1.6 to 1.8 times too high for five of nine films with much La or Zr, and only 0.4 to 0.6 of the four highest measured constants, those of Nb₂O₅, SrTa₂O₆, LaLuO₃ and a bismuth borate.", "electronic_dielectric_constant": 4.1, "static_dielectric_constant": 15.8, "mean_born_charges_e": {"Al": 2.82, "Ga": 2.94, "In": 3.26, "O": -2.08}}, "run_times": ["r²SCAN+rVV10 relaxation, perturbation theory with a field and Allen–Feldman sums in our DFT code (100 atoms): 692 s on 16 vCPUs (AMD EPYC)."]}